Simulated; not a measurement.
{"formula": "Sc5Sn3S", "space_group": "P6_3/mcm", "property": "relaxed structure and formation energy", "method": {"name": "r²SCAN", "program": "dft", "known_error": "On alloys and other crystals with few anions or none in our tests, it missed measured formation enthalpies by 0.05 eV per atom and volumes by 1.5% on average. Its competing phases and elements may have used any of our builds. Put on one zero, their energies agreed within 0.13 meV per atom in nine of ten, but about one magnetic run in fifty ended in another state."}, "notes": ["A learned potential took the relaxation's first steps, and DFT finished it. No distortion of lower symmetry was looked for, except any that an order of spins or orbitals brings, so the crystal may be unstable against one.", "The values with spin–orbit coupling rest on a further run, with no atom moved. All the others leave it out.", "The hull is built from a list of measured and predicted phases of these elements, in the same method. Most of those were relaxed by a learned potential and then loosely by DFT, which in a few left the potential's cell as it was.", "In our tests the cohesive energies of 22 transition metals missed by 0.4 eV per atom on average, and a compound carries its elements' errors in proportion.", "The states at the Fermi level are averaged over about 0.1 eV.", "A label such as Sc1 counts that element's sites, in the structure's order.", "The formation energy is relative to hcp Sc (ferromagnetic in r²SCAN, unlike the real metal; the moments lower that metal by about 40 meV per Sc atom), grey Sn and orthorhombic S₈.", "Our list of phases has no other structure of this formula, so none was compared."], "structure": {"cell": {"a": 8.505, "c": 6.243}, "sites": [["Sc", "4d", "1/3", "2/3", 0], ["Sc", "6g", 0.2428, 0, 0.25], ["Sn", "6g", 0.6, 0, 0.25], ["S", "2b", 0, 0, 0]], "relaxed_in": "r²SCAN", "before_relaxation": {"source": "a guess, made by putting other elements into another crystal's structure, and relaxing or resizing it with learned potentials", "space_group": "P6_3/mcm", "cell": {"a": 8.507, "c": 6.257}, "sites": [["Sc", "4d", "1/3", "2/3", 0], ["Sc", "6g", 0.2432, 0, 0.25], ["Sn", "6g", 0.5988, 0, 0.25], ["S", "2b", 0, 0, 0]]}}, "values": {"formation_energy_eV_per_atom": -1.115, "energy_above_hull_meV_per_atom": 0, "cohesive_energy_eV_per_atom": 4.77, "band_gap_eV": 0.0, "states_at_fermi_level_per_eV_per_atom": 0.55, "unenhanced_sommerfeld_coefficient_mJ_per_K2_per_mol_of_atoms": 1.29, "density_g_per_cm3": 5.21, "volume_Å3_per_atom": 21.73, "magnetic_order": "none", "formation_energy_with_spin_orbit_eV_per_atom": -1.116, "band_gap_with_spin_orbit_eV": 0.0, "states_at_fermi_level_with_spin_orbit_per_eV_per_atom": 0.55, "dimensions_of_bonding": 3, "is_polar": false, "nearest_neighbours_Å": {"Sc–S": 2.59, "Sc–Sn": 2.97}, "neighbours": {"Sc1": "6 Sn at 3.03 Å and 8 Sc (2 at 3.12 and 6 at 3.64 Å)", "Sc2": "2 S at 2.59 Å (74° apart), 5 Sn (2 at 2.97, 1 at 3.04 and 2 at 3.40 Å) and 10 Sc (2 at 3.58, 4 at 3.64 and 4 at 3.74 Å)", "Sn": "9 Sc at 2.97 to 3.40 Å and 2 Sn at 3.56 Å", "S": "6 Sc at 2.59 Å [SSc₆ octahedron]"}, "lowest_mixture_of_other_formulas": [{"formula": "Sc10Sn6S", "space_group": "P-31m", "share_of_atoms": 0.696, "formation_energy_eV_per_atom": -0.965, "structure_is_from": "our own calculations"}, {"formula": "ScSn", "space_group": "I4_1/amd", "share_of_atoms": 0.175, "formation_energy_eV_per_atom": -0.695, "structure_is_by_analogy": true}, {"formula": "Sc5S6", "space_group": "C2/m", "share_of_atoms": 0.129, "formation_energy_eV_per_atom": -2.213, "structure_is_from": "Alexandria"}], "energy_above_that_mixture_meV_per_atom": -37}, "notes_on_the_results": {"notes": ["The relaxed crystal is itself among the listed phases, one built by analogy with a form of Zr₅Sn₃S.", "No lower state came from starting with parallel or opposed spins. The first, coarse run had moments, which died in the relaxation."]}, "run_times": {"relaxation_and_ground_state": ["The learned potential PET-MAD, first guess at the structure, which DFT may not use (18 atoms): 13 s on 4 vCPUs (AMD EPYC).", "r²SCAN single point, 7 runs (18 atoms): from 9 s (96 k-points, light settings) to 53 s (96 k-points, spin-polarised, light settings) on 4 vCPUs, summing to 4.3 min.", "r²SCAN single point, 4 runs: from 17 s (18 atoms, 288 k-points) to 42 s (36 atoms, 48 k-points, spin-polarised, light settings) on 16 vCPUs (Intel Xeon), summing to 1.9 min.", "r²SCAN relaxation, 2 runs (18 atoms, 150 k-points, spin-polarised, 5 steps): 31 to 40 s each on 16 vCPUs.", "r²SCAN single point with band energies (18 atoms, 175 k-points, bands at 78 k-points): 18 s on 16 vCPUs (Intel Xeon).", "r²SCAN single point with density of states (18 atoms, 80 k-points, 640-point k-mesh for the density of states): 17 s on 16 vCPUs (Intel Xeon).", "r²SCAN+SOC single point with density of states (18 atoms, 80 k-points, 640-point k-mesh for the density of states): 1.9 min on 16 vCPUs (Intel Xeon).", "Together these used 1.8 vCPU-hours."]}}